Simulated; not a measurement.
{"formula": "Na4AgF5", "space_group": "Immm", "property": "point defect", "of": {"defect": "Mg on Na's site", "site": ["Na", "4i", 0, 0, 0.2043]}, "method": {"name": "HSE06 supercell at one k-point, with the atoms held where r²SCAN left them after a search in PBEsol, and corrected for its size", "program": "VASP 6.6.1, with our DFT code for the band gap and the permittivities, and pydefect 0.10.1 for the correction"}, "notes": ["Charges from +1 to −1 were calculated, in a supercell of 60 atoms whose images lie 9.8 Å apart. There, at one mean-value k-point, away from Γ, VASP relaxed twelve defect structures with PBEsol, and then, with r²SCAN, the best at each charge that the defect held. A relaxation stops, often at its first step in the second functional, once it is predicted to gain under 4 meV more in the first or 8 meV in the second, and that gain is counted. One that runs out of steps may have up to 50 meV left. The size correction (after Kumagai and Oba) uses a static permittivity of 5.4 to 6.7 by axis. Of two sites it is on the one that is lowest at a charge of +1, by 0.20 eV in PBEsol. Its other charges were started only there, and on another site its levels may differ.", "Only the nearest neighbours are listed, so longer bonds may be left out.", "The remaining notes are on the crystal's structure and ground state.", "r²SCAN puts Cu's and Ag's filled d levels too high, so such a compound's gap is typically 1 to 2 eV too narrow, and can close."], "caution": "Some of these results are doubtful; see the notes after them.", "values": {"host_band_gap_eV": 3.68, "stable_charges": [1, 0], "further_charges_may_be_stable": true, "transition_levels": [{"charges": "+1/0", "above_valence_band_eV": null, "below_conduction_band_eV": null}]}, "structure": {"cell": {"a": 3.266, "b": 4.675, "c": 16.746}, "sites": [["Na", "4i", 0, 0, 0.2043], ["Na", "4i", 0, 0, 0.3977], ["Ag", "2a", 0, 0, 0], ["F", "2d", 0.5, 0, 0.5], ["F", "4j", 0.5, 0, 0.1116], ["F", "4j", 0.5, 0, 0.3012]], "relaxed_in": "r²SCAN", "starting_structure": "a calculated one, made by putting other elements into a structure from the Materials Project or the Crystallography Open Database and relaxing it with the learned potential PET-OMat"}, "ground_state": {"method": "r²SCAN", "program": "our DFT code", "energy_above_hull_meV_per_atom": 15, "magnetic_order": "none"}, "notes_on_the_results": {"notes": ["VASP then ran HSE06 on two of the defect's structures and on the perfect cell, with the atoms held. Those are the states that were stable in r²SCAN or might become so, and the hybrid hasn't tested any other charge. The valence-band top is the perfect cell's highest level, moved by r²SCAN's step from its k-point to the true top, and the gap of 3.7 eV is HSE06's by our DFT code.", "As the Fermi level rises through the gap, the defect's charge goes from +1 to 0. (+1/0) isn't settled: at a charge of 0, the study in r²SCAN, with self-interaction taken out, traps its electron, and the hybrid binds it less than that study does, and by under 0.6 eV if at all, on a structure from that study. It isn't known whether the defect can turn negative.", "Counting from the valence-band top, the study from r²SCAN's energies, in the same gap, has (+1/0) at 2.68 eV. That study's energy at a charge of 0 isn't plain r²SCAN's, whose self-interaction tends to spread a carrier. The trapped electron's energy is taken from its orbital, as calculated in the same structure without that carrier. Not all of that study's levels are settled.", "At a charge of +1, it has 6 F at 1.99 to 2.04 Å, where Na had 6 F at 2.25 to 2.34 Å.", "With self-interaction taken out, the study in r²SCAN traps an electron 1.00 eV from the conduction-band bottom, at a charge of 0. Methods can differ by half an eV or more on such a carrier, even on one structure.", "At a charge of −1 the extra electrons spread widely from each of the search's usual starting structures that settled in PBEsol, whose conduction band lies too low. So four distorted starting structures were relaxed again at a k-point where that band lies 0.51 eV higher. None gave a settled structure with those electrons localised in the gap. A DX centre isn't ruled out.", "These further numbers aren't settled. A state at a charge of 0 isn't counted, since a carrier is bound less than in r²SCAN with its self-interaction taken out. If it is counted, then by HSE06's own states, at +1 and 0, (+1/0) lies 0.23 eV below the conduction-band bottom.", "No starting structure put a second electron into the first one's distortion, so a state with two may lie lower than any here, which would deepen its level or add one.", "HSE06 often makes so wide a gap too narrow, by a few tenths of an eV or, in the widest, by over 2 eV, so levels may lie further from one edge or both than is given, and one just inside the true gap may be missed."], "on_the_method": {"known_error": "Twenty donors' levels were 0.13 eV from measured ones on average, but the eight deeper than 0.1 eV were 0.3 off and the worst 1.2."}}, "run_times": {"this_property": ["Our DFT code, r²SCAN single point (10 atoms, 80 k-points): 6 s on 4 vCPUs (Intel Xeon).", "Our DFT code, HSE06 single point with band energies (10 atoms, 100 k-points, bands at 1 k-point): 17 s on 16 vCPUs (AMD EPYC).", "Our DFT code, r²SCAN single point with band energies (10 atoms, 200 k-points, bands at 4 k-points): 12 s on 4 vCPUs (Intel Xeon).", "Our DFT code, r²SCAN DFPT Γ-point phonons, permittivity and Born charges with their ground state (10 atoms, 80 k-points, further k-points of its own for the field's response): 33 s on 16 vCPUs (Intel Xeon).", "pydefect, finite-size charge corrections, 15 runs: 2 to 3 s each on 4 vCPUs, summing to 31 s.", "Its runs, timed or not, include those on the perfect crystal, and the semilocal search for the defect's structures."]}}